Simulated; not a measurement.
{"material": "amorphous Ge₃₇Te₆₃", "family": "infrared chalcogenide glasses", "design": {"base": "Ge", "second": "Te", "second_percent": 63, "third": null, "third_percent": 0, "fourth": null, "fourth_percent": 0}, "nominal_atomic_percent": {"Ge": 37.0, "Te": 63.0}, "method": "One cell of this glass, which learned potentials quenched from the melt and DFT then relaxed. One cell's values scatter about the glass's. The melts were cooled under a load, which was chosen to bring six trial glasses near their measured densities. So fast a quench leaves more disorder than a real glass has, and the composition may really crystallise or unmix. VASP then calculated the cells in r²SCAN+rVV10 at one k-point, without spin. A cell counts as relaxed if no force is over 0.15 eV/Å. A learned potential proposes how the ions follow a strain or a field, and directions in which it slides are pinned. That can leave one cell's modulus a fifth too high. The moduli are Voigt's averages, an upper bound. Neighbours are counted within 0.4 Å of the sum of their covalent radii but not across four-membered rings, and their means are over the atoms. The mean bond length averages each kind of bond's median. The formation energy is from the elements' crystals and molecules, whose runs had their own cutoff and k-meshes, with no correction. The electrons' responses are plain r²SCAN's. The spectrum is of independent electrons on a finer mesh, with the empty bands raised by HSE06's shift. Tauc's line is fitted where α is 100,000 to 400,000 per cm. The index is at 1550 nm, from that spectrum alone. The index leaves out the defects' absorption, below the Tauc gap or under 0.25 eV in r²SCAN. A nearly gapless cell's index can be a fifth from the others'.", "check_against_measurements": {"summary": "Against measurements on chalcogenide films and glasses, this method's mean error, and its root-mean-square error in a change, were: density 3% low and 4% (32 cases, and 1 with no value); Young's modulus 14% low and 20% (32 cases); index 7% high and 11% (18 cases); dielectric constant κ 4% high and 24% (8 cases, and 2 with no value); Tauc gap 22% low and 29% (27 cases). Over amorphous materials of all sorts, they were 1% high and 2% for 50 bond lengths, and 1% high and 13% for 53 coordination numbers. Between like materials the Tauc gap did no better than predicting no change. There were too few cases to judge dielectric constant κ. No formation energy or thermal conductivity was compared.", "properties": {"density": {"bar": "met", "least_change_taken_as_resolved": "10%"}, "Young's modulus": {"bar": "missed, with an error in a change of 20%, against a bar of 13% and 44% for predicting no change", "least_change_taken_as_resolved": "22%"}, "refractive index": {"bar": "missed, with an error in a change of 11%, against a bar of 3.5% and 22% for predicting no change", "least_change_taken_as_resolved": "13%"}, "mean bond length": {"bar": "missed, with an error in a change of 2.7% among films, against a bar of 2% and 22% for predicting no change", "least_change_taken_as_resolved": "4%"}, "mean coordination number": {"bar": "missed, with an error in a change of 13% (15% among films), against a bar of 10% and 69% for predicting no change", "least_change_taken_as_resolved": "17%"}}, "failed": {"Tauc gap, between like materials": "an error in a change of 29%, against a bar of 9% and 24% for predicting no change"}}, "atoms_in_the_cell": {"Ge": 37, "Te": 63}, "density_g_per_cm3": 5.505, "youngs_modulus_gpa": 23.856, "mean_coordination": 2.88, "mean_bond_length_angstrom": 2.721, "formation_energy_ev_per_atom": 0.054, "bulk_modulus_gpa": 19.025, "shear_modulus_gpa": 9.239, "failures": [], "structure_from_the_learned_potential": {"cubic_cell_side_angstrom": 14.645, "positions_angstrom": {"Ge": [[1.458, 8.209, 10.76], [8.368, 6.207, 5.886], [1.853, 4.401, 2.8], [14.403, 4.252, 9.35], [3.745, 2.809, 2.9], [10.432, 0.984, 1.3], [14.146, 0.76, 8.627], [9.882, 4.049, 12.334], [4.935, 9.781, 7.813], [7.02, 11.088, 3.794], [2.626, 11.748, 11.617], [4.063, 2.742, 13.786], [2.892, 2.317, 9.647], [10.493, 14.187, 12.434], [9.269, 10.122, 11.716], [0.624, 10.207, 0.142], [5.331, 6.804, 9.629], [7.823, 6.056, 1.207], [13.683, 12.593, 5.472], [3.22, 12.67, 0.626], [6.11, 8.639, 3.533], [0.134, 6.349, 6.185], [12.09, 1.38, 7.037], [6.841, 3.798, 10.883], [8.982, 11.873, 0.548], [13.547, 5.268, 2.213], [13.408, 10.865, 11.477], [6.268, 1.317, 5.19], [8.89, 8.284, 0.878], [0.348, 2.158, 12.284], [9.459, 13.842, 5.32], [11.955, 7.178, 11.486], [0.957, 8.134, 3.57], [10.257, 12.937, 8.902], [5.761, 10.658, 11.485], [10.976, 5.264, 8.408], [4.708, 14.27, 4.157]], "Te": [[12.434, 0.989, 13.973], [3.966, 12.539, 5.964], [5.065, 1.862, 11.552], [11.321, 3.691, 5.931], [5.705, 4.476, 8.479], [9.642, 11.555, 3.098], [6.982, 8.785, 9.347], [14.373, 8.356, 13.198], [5.094, 3.622, 4.945], [5.996, 6.138, 12.163], [5.384, 6.798, 1.593], [5.621, 2.243, 1.167], [9.219, 5.493, 3.448], [8.44, 12.555, 10.713], [4.79, 12.924, 13.139], [11.381, 9.497, 10.109], [7.115, 10.067, 0.173], [11.007, 11.208, 13.612], [11.285, 8.4, 14.457], [13.476, 6.679, 9.1], [8.476, 1.371, 3.871], [12.453, 4.219, 12.823], [1.465, 0.244, 10.697], [0.785, 3.009, 7.341], [11.423, 5.316, 0.737], [9.897, 11.203, 7.004], [0.66, 12.515, 13.687], [1.029, 5.969, 0.84], [9.55, 8.447, 3.405], [10.247, 7.536, 6.997], [14.319, 3.0, 3.214], [0.748, 9.089, 6.141], [2.475, 6.011, 4.753], [3.529, 9.218, 12.371], [6.239, 0.839, 7.794], [9.443, 6.135, 10.823], [9.604, 0.587, 7.776], [6.881, 12.046, 6.324], [0.7, 10.539, 9.676], [1.641, 4.404, 11.149], [12.381, 2.82, 10.098], [12.127, 14.592, 4.704], [0.761, 13.433, 7.172], [3.64, 9.806, 3.76], [4.512, 11.918, 9.494], [6.019, 7.325, 5.836], [13.709, 10.236, 2.252], [8.14, 3.881, 14.318], [9.239, 1.735, 11.289], [1.843, 1.717, 14.474], [12.291, 13.688, 1.289], [0.64, 12.183, 3.45], [12.688, 10.257, 6.188], [3.548, 0.453, 7.338], [3.77, 5.402, 13.676], [3.222, 9.834, 0.88], [8.582, 3.899, 7.146], [12.479, 13.357, 10.187], [8.454, 14.322, 14.491], [3.141, 7.671, 8.516], [5.831, 12.922, 2.258], [13.055, 6.946, 4.116], [2.446, 0.625, 3.412]]}}, "structure_relaxed_by_dft": {"cubic_cell_side_angstrom": 14.791, "positions_angstrom": {"Ge": [[1.523, 8.251, 10.975], [8.434, 6.354, 5.919], [1.946, 4.455, 2.834], [14.369, 4.17, 9.373], [3.812, 2.806, 2.862], [10.467, 1.098, 1.24], [14.318, 0.626, 8.701], [9.892, 4.175, 12.537], [5.074, 9.931, 7.89], [7.153, 11.172, 3.789], [2.585, 12.025, 11.621], [4.031, 2.818, 13.799], [2.82, 2.371, 9.631], [10.483, 14.365, 12.535], [9.462, 10.157, 11.984], [0.567, 10.296, 0.162], [5.519, 6.994, 9.806], [7.985, 6.229, 1.344], [13.82, 12.657, 5.563], [3.118, 12.793, 0.522], [5.954, 8.813, 3.617], [0.135, 6.288, 6.296], [12.155, 1.432, 7.162], [6.858, 3.856, 10.912], [9.183, 11.99, 0.495], [13.77, 5.395, 2.208], [13.43, 10.917, 11.538], [6.402, 1.24, 5.151], [9.094, 8.422, 0.917], [0.254, 2.058, 12.348], [9.604, 14.007, 5.524], [12.054, 7.177, 11.568], [1.082, 8.189, 3.72], [10.334, 12.968, 9.036], [5.85, 11.036, 11.674], [10.982, 5.242, 8.459], [4.803, 14.35, 4.137]], "Te": [[12.533, 0.818, 14.168], [4.017, 12.721, 6.03], [4.984, 1.956, 11.516], [11.333, 3.72, 6.032], [5.769, 4.688, 8.506], [9.745, 11.802, 3.092], [7.143, 8.969, 9.423], [14.59, 8.353, 13.415], [5.339, 3.59, 4.815], [6.087, 6.186, 12.328], [5.523, 6.93, 1.748], [5.589, 2.249, 1.037], [9.479, 5.752, 3.547], [8.51, 12.537, 10.879], [4.761, 13.192, 13.24], [11.46, 9.494, 10.22], [7.3, 10.194, 0.134], [11.276, 11.36, 13.765], [11.504, 8.437, 14.559], [13.511, 6.624, 9.104], [8.697, 1.287, 3.939], [12.503, 4.105, 12.819], [1.489, 0.216, 10.705], [0.664, 2.995, 7.362], [11.68, 5.479, 0.664], [9.985, 11.185, 7.151], [0.614, 12.604, 13.83], [1.199, 6.081, 0.902], [9.812, 8.734, 3.452], [10.392, 7.558, 7.08], [14.515, 3.076, 3.146], [0.773, 9.045, 6.317], [2.534, 6.009, 4.866], [3.559, 9.509, 12.508], [6.369, 0.824, 7.769], [9.466, 6.262, 11.01], [9.712, 0.563, 8.049], [6.97, 11.995, 6.369], [0.685, 10.548, 9.844], [1.457, 4.314, 11.188], [12.384, 2.708, 10.214], [12.253, 14.682, 4.848], [0.839, 13.593, 7.134], [3.55, 9.931, 3.775], [4.612, 12.106, 9.555], [6.096, 7.51, 5.918], [13.895, 10.291, 2.354], [8.2, 4.054, 14.595], [9.115, 1.831, 11.58], [1.83, 1.759, 14.521], [12.229, 13.876, 1.554], [0.598, 12.344, 3.479], [12.825, 10.326, 6.351], [3.668, 0.502, 7.346], [3.736, 5.458, 13.661], [3.218, 9.934, 0.701], [8.477, 4.038, 7.177], [12.623, 13.331, 10.25], [8.532, 14.432, 14.593], [3.277, 7.766, 8.755], [5.837, 12.915, 2.227], [13.226, 6.956, 4.208], [2.545, 0.593, 3.378]]}}, "run_times": ["melt and quench on a learned NEP in LAMMPS, and an anneal on PET-MAD-S 1.6, 6 runs (100 atoms): 1,169 to 1,877 s each on 4 vCPUs (AMD EPYC).", "r²SCAN+rVV10 relaxation in VASP, 6 runs (100 atoms): 411 to 1,979 s each on 16 vCPUs (AMD EPYC, Intel Xeon).", "r²SCAN response to a field in VASP, 3 runs (100 atoms): 2,071 to 3,984 s each on 16 vCPUs (AMD EPYC, Intel Xeon).", "r²SCAN+rVV10 force constants in VASP, 3 runs (100 atoms): 583 to 818 s each on 16 vCPUs (AMD EPYC).", "r²SCAN+rVV10 elastic constants in VASP, 6 runs (100 atoms): 784 to 2,289 s each on 16 vCPUs (AMD EPYC, Intel Xeon).", "HSE06 levels in VASP, 4 runs (100 atoms): 196 to 401 s each on 16 vCPUs (AMD EPYC, Intel Xeon).", "r²SCAN optical spectrum in VASP, 4 runs (100 atoms): 448 to 882 s each on 16 vCPUs (AMD EPYC, Intel Xeon).", "r²SCAN response to a field in VASP, with no result: 59 s on 16 vCPUs (Intel Xeon)."]}